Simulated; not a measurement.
{"formula": "C30H24CoN4O8", "space_group": "P-1", "property": "electric field gradients and quadrupole couplings", "method": {"name": "r²SCAN+rVV10", "program": "dft", "known_error": "In our tests on 74 crystals, none a known magnet or with a U, 83 quadrupole couplings lay typically 10% from the measured ones, but small ones can be far off, and in four salts with nearly degenerate d orbitals Fe's Mössbauer splittings were mostly 1.6 to 3 times too large."}, "notes": ["The gradients are for atoms at rest. Vzz is the tensor's principal value of largest size. A coupling is the size of eQVzz/h, for the isotope's tabulated quadrupole moment Q (Stone, IAEA, INDC(NDS)-0833, 2021). A site's number counts its element's sites in the structure's order.", "The gradients are those of the magnetic state, whose order, uneven filling of the orbitals or slight distortion can give a site a gradient or an asymmetry that the structure's symmetry forbids. Where it makes a site's atoms differ, the largest is given. An NQR line leaves out the hyperfine field of that order, which would split it.", "Our tests had no ²H, and no ¹⁴N in a molecule. Where water or a CH₃, NH₃ or NH₄ group turns, a measured coupling is an average, and can be far smaller.", "The remaining notes are on the crystal's structure and ground state.", "Without a U, the gap in r²SCAN+rVV10 of a compound with moments on an open d shell can be several times too narrow.", "r²SCAN+rVV10 can choose the wrong magnetic order, or give one to a crystal that really has none."], "caution": "Some of these results are doubtful; see the notes after them.", "structure": {"cell": {"a": 8.252, "b": 9.606, "c": 9.555, "alpha": 107.48, "beta": 103.76, "gamma": 109.13}, "sites": [["N", "2i", 0.007, 0.821, 0.8104], ["N", "2i", 0.186, 0.9249, 0.4713], ["H", "2i", 0.0677, 0.7364, 0.1685], ["H", "2i", 0.0671, 0.9221, 0.4034], ["H", "2i", 0.1649, 0.1508, 0.3629], ["H", "2i", 0.1765, 0.1652, 0.8556], ["H", "2i", 0.1812, 0.3705, 0.5842], ["H", "2i", 0.1812, 0.7743, 0.9639], ["H", "2i", 0.1886, 0.5541, 0.7577], ["H", "2i", 0.1755, 0.5301, 0.0579], ["H", "2i", 0.2803, 0.2312, 0.0412], ["H", "2i", 0.4119, 0.4898, 0.2351], ["H", "2i", 0.4482, 0.0857, 0.8563], ["H", "2i", 0.4613, 0.3476, 0.4774], ["Co", "1a", 0, 0, 0], ["C", "2i", 0.0012, 0.5664, 0.5644], ["C", "2i", 0.0906, 0.2211, 0.3414], ["C", "2i", 0.0984, 0.3457, 0.4656], ["C", "2i", 0.1026, 0.7374, 0.8403], ["C", "2i", 0.1041, 0.6123, 0.723], ["C", "2i", 0.1713, 0.7177, 0.2447], ["C", "2i", 0.2331, 0.6044, 0.1841], ["C", "2i", 0.25, 0.0219, 0.6282], ["C", "2i", 0.2463, 0.8123, 0.4078], ["C", "2i", 0.3671, 0.5812, 0.2836], ["C", "2i", 0.3823, 0.7918, 0.5101], ["C", "2i", 0.3942, 0.007, 0.7316], ["C", "2i", 0.4037, 0.1281, 0.2111], ["C", "2i", 0.4391, 0.6729, 0.4444], ["C", "2i", 0.4546, 0.8934, 0.6756], ["O", "2i", 0.1579, 0.1916, 0.9572], ["O", "2i", 0.1786, 0.1159, 0.674], ["O", "2i", 0.2399, 0.0197, 0.1555], ["O", "2i", 0.4595, 0.2504, 0.1826]], "relaxed_in": "r²SCAN+rVV10", "starting_structure": "a measured one from the Crystallography Open Database"}, "values": {"sites": {"N1": {"Vzz_1e21_V_per_m2": -7.16, "asymmetry": 0.23, "isotope": "14N", "quadrupole_coupling_size_MHz": 3.54, "highest_NQR_line_MHz": 2.86}, "N2": {"Vzz_1e21_V_per_m2": -5.28, "asymmetry": 0.42, "isotope": "14N", "quadrupole_coupling_size_MHz": 2.61, "highest_NQR_line_MHz": 2.23}, "H1": {"Vzz_1e21_V_per_m2": 2.76, "asymmetry": 0.1, "isotope": "2H", "quadrupole_coupling_size_MHz": 0.191, "highest_NQR_line_MHz": 0.147}, "H2": {"Vzz_1e21_V_per_m2": 2.89, "asymmetry": 0.19, "isotope": "2H", "quadrupole_coupling_size_MHz": 0.2, "highest_NQR_line_MHz": 0.159}, "H3": {"Vzz_1e21_V_per_m2": 2.83, "asymmetry": 0.05, "isotope": "2H", "quadrupole_coupling_size_MHz": 0.195, "highest_NQR_line_MHz": 0.149}, "H4": {"Vzz_1e21_V_per_m2": 3.01, "asymmetry": 0.12, "isotope": "2H", "quadrupole_coupling_size_MHz": 0.208, "highest_NQR_line_MHz": 0.162}, "H5": {"Vzz_1e21_V_per_m2": 2.88, "asymmetry": 0.07, "isotope": "2H", "quadrupole_coupling_size_MHz": 0.199, "highest_NQR_line_MHz": 0.153}, "H6": {"Vzz_1e21_V_per_m2": 2.78, "asymmetry": 0.06, "isotope": "2H", "quadrupole_coupling_size_MHz": 0.192, "highest_NQR_line_MHz": 0.147}, "H7": {"Vzz_1e21_V_per_m2": 2.93, "asymmetry": 0.09, "isotope": "2H", "quadrupole_coupling_size_MHz": 0.202, "highest_NQR_line_MHz": 0.156}, "H8": {"Vzz_1e21_V_per_m2": 2.87, "asymmetry": 0.05, "isotope": "2H", "quadrupole_coupling_size_MHz": 0.199, "highest_NQR_line_MHz": 0.151}, "H9": {"Vzz_1e21_V_per_m2": 2.86, "asymmetry": 0.12, "isotope": "2H", "quadrupole_coupling_size_MHz": 0.198, "highest_NQR_line_MHz": 0.154}, "H10": {"Vzz_1e21_V_per_m2": 2.83, "asymmetry": 0.07, "isotope": "2H", "quadrupole_coupling_size_MHz": 0.196, "highest_NQR_line_MHz": 0.15}, "H11": {"Vzz_1e21_V_per_m2": 2.85, "asymmetry": 0.09, "isotope": "2H", "quadrupole_coupling_size_MHz": 0.197, "highest_NQR_line_MHz": 0.152}, "H12": {"Vzz_1e21_V_per_m2": 2.86, "asymmetry": 0.07, "isotope": "2H", "quadrupole_coupling_size_MHz": 0.198, "highest_NQR_line_MHz": 0.152}, "Co": {"Vzz_1e21_V_per_m2": -13.9, "asymmetry": 0.56, "Vzz_axis": "at 63° to its shortest bond (to O)", "isotope": "59Co", "quadrupole_coupling_size_MHz": 141, "highest_NQR_line_MHz": 29.2}, "C1": {"Vzz_1e21_V_per_m2": 3.22, "asymmetry": 0.36}, "C2": {"Vzz_1e21_V_per_m2": 2.9, "asymmetry": 0.81}, "C3": {"Vzz_1e21_V_per_m2": 2.87, "asymmetry": 0.09}, "C4": {"Vzz_1e21_V_per_m2": 2.99, "asymmetry": 0.81}, "C5": {"Vzz_1e21_V_per_m2": 2.98, "asymmetry": 0.08}, "C6": {"Vzz_1e21_V_per_m2": 2.37, "asymmetry": 0.4}, "C7": {"Vzz_1e21_V_per_m2": 3.23, "asymmetry": 0.11}, "C8": {"Vzz_1e21_V_per_m2": 2.91, "asymmetry": 0.85}, "C9": {"Vzz_1e21_V_per_m2": -2.92, "asymmetry": 0.36}, "C10": {"Vzz_1e21_V_per_m2": 2.93, "asymmetry": 0.08}, "C11": {"Vzz_1e21_V_per_m2": 1.87, "asymmetry": 0.44}, "C12": {"Vzz_1e21_V_per_m2": 1.67, "asymmetry": 0.56}, "C13": {"Vzz_1e21_V_per_m2": 3.45, "asymmetry": 0.24}, "C14": {"Vzz_1e21_V_per_m2": 2.94, "asymmetry": 0.3}, "C15": {"Vzz_1e21_V_per_m2": 3.69, "asymmetry": 0.26}, "O1": {"Vzz_1e21_V_per_m2": -10.8, "asymmetry": 0.83, "isotope": "17O", "quadrupole_coupling_size_MHz": 6.69, "highest_NQR_line_MHz": 1.82}, "O2": {"Vzz_1e21_V_per_m2": -12.5, "asymmetry": 0.85, "isotope": "17O", "quadrupole_coupling_size_MHz": 7.75, "highest_NQR_line_MHz": 2.1}, "O3": {"Vzz_1e21_V_per_m2": -11.4, "asymmetry": 0.78, "isotope": "17O", "quadrupole_coupling_size_MHz": 7.04, "highest_NQR_line_MHz": 1.93}, "O4": {"Vzz_1e21_V_per_m2": -12.3, "asymmetry": 0.46, "isotope": "17O", "quadrupole_coupling_size_MHz": 7.59, "highest_NQR_line_MHz": 2.19}}}, "ground_state": {"method": "r²SCAN+rVV10", "program": "dft", "energy_above_hull_meV_per_atom": 169, "magnetic_order": "ferromagnetic", "kind_of_order_is_decided_in_this_method": false}, "notes_on_the_results": {"notes": ["By Löwdin's projections, Co's d orbitals hold 7.25 electrons, and dxy + dx²−y² − (dxz + dyz)/2 − dz² is −0.46, with z along the axis of Vzz. These counts move charge from anions to cations, so they compare only between sites with like neighbours, and to about 0.03 electron. A positive imbalance makes Vzz more positive, but uneven p orbitals, which aren't counted, often outweigh it.", "Where the asymmetry is near 1, Vzz's sign and axis say little.", "The remaining notes are on the crystal's structure and ground state.", "Its volume ends 5% smaller than in the measured structure from which it began. The calculation leaves out thermal and zero-point expansion.", "The magnetic order is undecided, since the lowest states are too close to rank with confidence. The spins lie 8.3 Å or more apart and hardly couple, so they would be paramagnetic at all but the lowest temperatures.", "The gap depends on the order: in r²SCAN+rVV10 and on the same k-points, another state, with opposed spins and no net moment, has a gap that is 0.06 eV wider."]}, "run_times": {"this_property": ["r²SCAN+rVV10 single point with electric field gradients (67 atoms, 80 k-points, spin-polarised): 3.5 min on 16 vCPUs (AMD EPYC).", "r²SCAN+rVV10 single point (67 atoms, 80 k-points, spin-polarised): 4.4 min on 16 vCPUs (AMD EPYC).", "Together these used 2.1 vCPU-hours."]}}